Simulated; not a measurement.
{"formula": "Pd3AuSn2", "space_group": "P-3m1", "property": "Bader charges", "method": {"name": "r²SCAN, with Bader's analysis of the density", "program": "our DFT code", "known_error": "In our tests on over 100 crystals, our DFT code's and VASP's mean charges of an element differed by 0.01 e in the median, and by about 0.3 e at most, in perchlorates, where our DFT code's match a calculation with all the electrons."}, "notes": ["Sites are numbered by element in the order of the structure's list, and are given only where an element's atoms differ by 0.05 e or more.", "A Bader charge is not an oxidation state: in a salt it's usually smaller, and in an alloy it also counts how the atoms share the space.", "Our own script averages the atoms' charges, and gives any maximum of the density on a bond between two like atoms of a non-metal or metalloid to those atoms.", "Electrons between the atoms, as in an electride, count as an atom's unless the density has a maximum there.", "The values leave out spin–orbit coupling."], "values": {"mean_charges_e": {"Pd": -0.38, "Au": -0.37, "Sn": 0.75}, "charges_of_unlike_sites_e": {"Pd1": -0.29, "Pd2": -0.42}, "mean_basin_volumes_Å3": {"Pd": 17.1, "Au": 19.2, "Sn": 16.7}}, "structure": {"cell": {"a": 4.575, "c": 5.736}, "sites": [["Pd", "1a", 0, 0, 0], ["Pd", "2d", "1/3", "2/3", 0.2827], ["Au", "1b", 0, 0, 0.5], ["Sn", "2d", "1/3", "2/3", 0.7873]], "relaxed_in": "r²SCAN", "starting_structure": "a calculated one from the Materials Project"}, "ground_state": {"method": "r²SCAN", "program": "our DFT code", "energy_above_hull_meV_per_atom": 46, "magnetic_order": "none"}, "run_times": {"this_property": ["Our DFT code, r²SCAN single point with Bader charges (6 atoms, 972 k-points): 31 s on 4 vCPUs (AMD EPYC)."]}}